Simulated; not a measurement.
{"formula": "Mg2Rh5PdB2", "space_group": "P4/mbm", "property": "plasma frequency and Fermi velocity", "method": {"name": "r²SCAN", "program": "The DFT code and BoltzTraP2 26.3.1", "known_error": "In our tests on 28 metals, its plasma frequencies missed the measured ones by 13% in the median and were mostly too high, most of all in the magnets Fe and FeSn, at 1.7 and 2.6 times the measured."}, "notes": ["BoltzTraP2 interpolated the bands from 220 irreducible k-points. The sums over the Fermi surface are at 300 K, without spin–orbit coupling. The plasma frequency is Drude's, unscreened. All electrons are taken to have one mean free path λ, which isn't calculated. Correlations that make electrons heavier are left out."], "values": {"plasma_frequency_eV": 4.39, "rms_fermi_velocity_1e5_m_per_s": 3.87, "resistivity_times_mean_free_path_1e-16_ohm_m2": 11.3, "lowest_plasma_frequency_eV": 2.36, "highest_plasma_frequency_eV": 6.83, "resistivity_times_mean_free_path_along_best_axis_1e-16_ohm_m2": 5.1, "resistivity_times_mean_free_path_along_worst_axis_1e-16_ohm_m2": 28.4}, "structure": {"cell": {"a": 9.532, "c": 2.888}, "sites": [["Mg", "4g", 0.1778, 0.6778, 0], ["Rh", "2c", 0, 0.5, 0.5], ["Rh", "8j", 0.0707, 0.2242, 0.5], ["Pd", "2a", 0, 0, 0], ["B", "4g", 0.3759, 0.8759, 0]], "relaxed_in": "r²SCAN", "starting_structure": "a calculated one from the Alexandria database"}, "ground_state": {"method": "r²SCAN", "program": "dft", "energy_above_hull_meV_per_atom": 33, "magnetic_order": "none"}, "notes_on_the_results": {"notes": ["The plasma frequency is 2.36 eV in the ab plane and 6.83 along c, with a root mean square of 4.39. On their own k-mesh, these sums have 0.65 states per eV and atom at the Fermi level.", "The resistivity times λ is 28.4 × 10⁻¹⁶ Ω m² in the ab plane and 5.10 along c, with a harmonic mean of 11.3."]}, "run_times": {"this_property": ["r²SCAN single point with band energies, 5 runs (20 atoms, 162 k-points): from 9 s (bands at 45 k-points) to 34 s (bands at 320 k-points) on 16 vCPUs (AMD EPYC), summing to 95 s.", "BoltzTraP2, band interpolation and Boltzmann transport, 3 runs (20 atoms, 17 bands): from 4 s (45 irreducible k-points) to 4 s (220 irreducible k-points) on 4 vCPUs (Intel Xeon), summing to 12 s.", "Together these used 26 vCPU-minutes."]}}